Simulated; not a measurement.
{"reaction": "Bi(iPr)Cl2 → BiCl2 + iPr", "what": "Loss of iPr from dichloro(isopropyl)bismuth as a radical, in the gas", "ligands": {"iPr": "isopropyl"}, "about": "Each species is calculated as one uncharged molecule in vacuum, in its lowest form found, whatever its form in a real solid, liquid or vapour. Molecules are chosen to fill series, and some have never been made.", "series": ["Loss of iPr from M(iPr)Cl2 as a radical, in the gas", "Loss of X from BiCl2X as a radical, in the gas", "Loss of iPr from Bi(iPr)Z2 as a radical, in the gas"], "method": {"program": "The DFT code, in Gaussian basis sets, with all electrons and scalar relativity (X2C).", "structures": "Shapes, conformers and spins were searched with the learned potential OrbMol-v2. The lowest few of each spin were then relaxed in PBE0-D3(BJ), which also gave the harmonic vibrations. That used x2c-TZVPPall on C and H, and the energies' basis on other atoms.", "energies": "Single points on those structures, each with a search for lower electronic states, in x2c-TZVPPall (quadruple zeta from K on) with added diffuse functions, and with no counterpoise correction. Open shells are unrestricted, and so is a singlet where that lowers it. Each species has the spin that is lowest in ωB97M-V, which is the main method. ωB97M(2) is a double hybrid.", "CCSD(T)": "On restricted Hartree–Fock orbitals, in x2c-TZVPPall, plus MP2's change on going to x2c-QZVPPall with added diffuse functions. Hf to Hg instead have cc-pwCVTZ-PP and cc-pwCVQZ-PP, with core potentials. The valence is correlated, with any shells just under it, and the rest is frozen. It isn't extrapolated to a complete basis.", "thermal_terms": "An ideal gas at 1 bar, of rigid rotors with PBE0-D3(BJ)'s unscaled harmonic vibrations. The entropy of modes under about 100 cm⁻¹ is damped by Grimme's formula. Only one conformer counts, so entropies and free energies of floppy molecules are rough. All the methods share these terms, and the spin–orbit shift.", "charges_and_bond_orders": "Intrinsic charges and spin populations come from the DFT code's own form of intrinsic atomic orbitals, and bond orders are Wiberg–Mayer indices in similar orbitals.", "spin_orbit_coupling": "Its shift is that of self-consistent two-component PBE0, in a triple-zeta basis with spin–orbit core potentials on heavy atoms. A light degenerate radical has its first-order lowering instead, and a free F, Cl or Br atom has its hydride's shift plus that lowering (an atom's from the DFT code's built-in PBE atom)."}, "check_against_measurements": "This reaction counts as unchecked, as the check had too few cases like it. On 36 measured main-group bond enthalpies (nearly all to H, halogens or alkyls, and none of them to Ga or In), ωB97M-V is off by a mean of 10 kJ/mol (3.1%), and passes the marks that were set beforehand.", "check_of_the_search": "Of 139 random reactions that were searched again, with 2.5 times the effort and other random starts, 0 of 263 species and 2 of 32 saddles came out over 4 kJ/mol lower. The largest fall in a barrier was 41 kJ/mol (13%). The reaction enthalpies moved by a mean of 0.1 kJ/mol (0.04%). That leaves out 1 whose repeat hadn't ended.", "products_less_reactants": {"enthalpy_at_298_K_kJ_per_mol": {"ωB97M-V": 188.6, "PBE0-D3(BJ)": 184.5, "r²SCAN-D4": 169.2, "ωB97M(2)": 200.5, "CCSD(T)": 200.8}, "agreement": "The 5 values agree on its sign. They span 32 kJ/mol, or 17% of ωB97M-V's.", "its_parts_kJ_per_mol": {"ωB97M-V electronic energy": 211.3, "spin–orbit shift": -11.1, "PBE0-D3(BJ) zero-point energy": -14.1, "heating to 298 K": 2.4}, "PBE0-D3(BJ)_entropy_at_298_K_J_per_mol_K": 187, "ωB97M-V_Gibbs_energy_at_1_bar_kJ_per_mol": {"298 K": 133, "500 K": 94, "700 K": 56}, "D3(BJ)_dispersion's_part_of_PBE0's_value_kJ_per_mol": 17.4}, "the_broken_bond_in_PBE0-D3(BJ)": {"ligand": "iPr", "distances_Å": {"Bi–C": 2.265}, "bond_order": 0.89, "relaxed_force_constant_N_per_m": 161, "ligand's_intrinsic_charge_e": -0.15, "ligand's_Bader_charge_e": -0.2, "electronic_energy_to_part_the_unrelaxed_fragments_kJ_per_mol": 232, "their_relaxation_afterwards_kJ_per_mol": {"the rest": 0, "the ligand": -25}}, "ceilings_on_the_rate": {"method": "A rough ceiling, as no path was searched: the equilibrium constant, times the rate at which the two products would rejoin if every collision of hard spheres 5 Å across did so, and at most kT/h. A barrier to rejoining, a change of spin or the need to line up makes the real rate lower, perhaps by powers of ten. It's the forward rate alone, in the high-pressure limit, so a small molecule at a reactor's pressure can be far slower, and a surface far faster. The rates aren't checked against measurements, and an error of 10 kJ/mol changes one 8-fold at 300 °C. The methods share their entropies, whose error can be tenfold too, and isn't in the spread.", "200 °C": {"log10_of_the_rate_per_s": {"ωB97M-V": -1.2, "PBE0-D3(BJ)": -0.7, "r²SCAN-D4": 1.0, "ωB97M(2)": -2.5, "CCSD(T)": -2.5}, "spread_across_methods_in_powers_of_ten": 3.5, "in_ωB97M-V": {"set_by": "the products' parting", "ΔH_kJ_per_mol": 187, "log10_of_the_prefactor_of_exp(−ΔH/RT)_per_s": 19.5}}, "300 °C": {"log10_of_the_rate_per_s": {"ωB97M-V": 2.4, "PBE0-D3(BJ)": 2.8, "r²SCAN-D4": 4.2, "ωB97M(2)": 1.4, "CCSD(T)": 1.3}, "spread_across_methods_in_powers_of_ten": 2.9, "in_ωB97M-V": {"set_by": "the products' parting", "ΔH_kJ_per_mol": 186, "log10_of_the_prefactor_of_exp(−ΔH/RT)_per_s": 19.4}}, "400 °C": {"log10_of_the_rate_per_s": {"ωB97M-V": 5.0, "PBE0-D3(BJ)": 5.3, "r²SCAN-D4": 6.5, "ωB97M(2)": 4.0, "CCSD(T)": 4.0}, "spread_across_methods_in_powers_of_ten": 2.5, "in_ωB97M-V": {"set_by": "the products' parting", "ΔH_kJ_per_mol": 185, "log10_of_the_prefactor_of_exp(−ΔH/RT)_per_s": 19.3}}}, "species": [{"species": "Bi(iPr)Cl2", "name": "dichloro(isopropyl)bismuth", "formula": "C3H7BiCl2", "spin": "singlet", "starts_relaxed": {"by the learned potential": 24, "by DFT, until clearly higher": 2}, "in_PBE0-D3(BJ)": {"bonds_to_the_centre": [{"ligand": "iPr", "count": 1, "distances_Å": {"Bi–C": 2.265}, "bond_order": 0.89, "relaxed_force_constant_N_per_m": 161, "ligand's_intrinsic_charge_e": -0.15}, {"ligand": "Cl", "count": 2, "distances_Å": {"Bi–Cl": 2.445}, "bond_order": 0.82, "relaxed_force_constant_N_per_m": 187, "ligand's_intrinsic_charge_e": -0.41}], "angles_degrees": {"C–Bi–Cl": [94, 95], "Cl–Bi–Cl": [99]}, "centre's_charge_e": {"intrinsic": 0.98, "Bader": 1.31}, "dipole_moment_D": 4.06, "highest_filled_level_eV": -7.21, "orbital_gap_eV": 5.35, "zero_point_energy_kJ_per_mol": 249.8, "entropy_at_298_K_J_per_mol_K": 418, "strongest_harmonic_infrared_bands_[cm⁻¹,km/mol]": [[318, 63], [334, 29], [1216, 24], [3028, 68], [3106, 25]], "atoms_Å": "Bi 0.000 0.000 0.000; C -1.847 -1.602 2.019; C -1.100 -0.290 1.959; C -1.997 0.919 2.155; H -1.185 -2.458 1.880; H -2.623 -1.646 1.252; H -2.337 -1.708 2.993; H -0.282 -0.282 2.688; H -2.777 0.957 1.391; H -2.498 0.867 3.127; H -1.449 1.866 2.128; Cl -1.982 -0.434 -1.364; Cl 0.991 -2.233 -0.029"}}, {"species": "BiCl2", "name": "bismuth dichloride", "formula": "BiCl2", "spin": "doublet", "⟨S²⟩_in_ωB97M-V": 0.753, "starts_relaxed": {"by the learned potential": 8, "by DFT, until clearly higher": 3}, "in_PBE0-D3(BJ)": {"bonds_to_the_centre": [{"ligand": "Cl", "count": 2, "distances_Å": {"Bi–Cl": 2.427}, "bond_order": 0.91, "relaxed_force_constant_N_per_m": 201, "ligand's_intrinsic_charge_e": -0.38}], "angles_degrees": {"Cl–Bi–Cl": [99]}, "centre's_charge_e": {"intrinsic": 0.76, "Bader": 1.06}, "centre's_intrinsic_spin_population": 0.92, "dipole_moment_D": 3.56, "highest_filled_level_eV": -6.25, "orbital_gap_eV": 2.89, "zero_point_energy_kJ_per_mol": 4.7, "entropy_at_298_K_J_per_mol_K": 319, "strongest_harmonic_infrared_bands_[cm⁻¹,km/mol]": [[106, 2], [327, 71], [347, 27]], "atoms_Å": "Bi 0.000 0.000 0.000; Cl 1.203 -1.969 0.754; Cl -2.207 -0.580 0.827"}}, {"species": "iPr", "name": "isopropyl radical", "formula": "C3H7", "smiles": "C[CH]C", "spin": "doublet", "⟨S²⟩_in_ωB97M-V": 0.754}], "run_times": ["search over shapes, conformers and spins, with the learned potential OrbMol-v2, 3 runs (3 to 13 atoms): 9 to 40 s each on 4 vCPUs (AMD EPYC, Intel Xeon).", "PBE0-D3(BJ) relaxations and vibrations, in the DFT code (13 atoms): 269 s on 8 vCPUs (AMD EPYC).", "single points in four functionals, with PBE0's charges and bond orders, in the DFT code (13 atoms): 127 s on 8 vCPUs (AMD EPYC).", "PBE0-D3(BJ) relaxations and vibrations, in the DFT code, 2 runs (3 to 10 atoms): 15 to 240 s each on 4 vCPUs (AMD EPYC).", "single points in four functionals, with PBE0's charges and bond orders, in the DFT code, 2 runs (3 to 10 atoms): 28 to 51 s each on 4 vCPUs (AMD EPYC).", "PBE0 single points without and with spin–orbit coupling, in the DFT code, 3 runs (3 to 13 atoms): 13 to 20 s each on 4 vCPUs (AMD EPYC).", "CCSD(T) in a triple-zeta basis, and MP2 in a quadruple-zeta one, in the DFT code (13 atoms): 111 s on 16 vCPUs (AMD EPYC).", "CCSD(T) in a triple-zeta basis, and MP2 in a quadruple-zeta one, in the DFT code, 2 runs (3 to 10 atoms): 24 to 29 s each on 8 vCPUs (AMD EPYC).", "PBE0-D3(BJ) single points of the two unrelaxed fragments, in the DFT code (3 atoms): 10 s on 4 vCPUs (AMD EPYC)."]}